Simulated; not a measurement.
{"formula": "Sm3CoGaS7", "space_group": "P6_3", "property": "relaxed structure and formation energy", "method": {"name": "r²SCAN", "program": "our DFT code", "known_error": "On compounds of trivalent lanthanides with 4f in the core in our tests, it missed measured volumes by 1.5% and five formation enthalpies by 0.1 eV per atom on average. Its competing phases and elements may have used any of our builds. Put on one zero, their energies agreed within 0.13 meV per atom in nine of ten, but about one magnetic run in fifty ended in another state."}, "notes": ["A learned potential took the relaxation's first steps, and DFT finished it. No distortion of lower symmetry was looked for, except any that an order of spins or orbitals brings, so the crystal may be unstable against one.", "The hull is built from a list of measured and predicted phases of these elements, in the same method. Most of those were relaxed by a learned potential and then loosely by DFT, which in a few left the potential's cell as it was.", "A label such as S1 counts that element's sites, in the structure's order.", "Our list of phases has no other structure of this formula, so none was compared.", "Sm is calculated as trivalent, with its 4f electrons held in the core, so their moment and levels are left out. Its PAW file is pslibrary's, regenerated with an added f projector that was set by agreement with VASP.", "Holding 4f in the core leaves false steps in formation energy from one lanthanide to the next. The energy above the hull mostly cancels these steps. A frozen 4f shell overstates the lanthanides' contraction. In our r²SCAN tests against measured cells, insulators' volumes were typically 2% too large with Pr or Nd and 1 to 2% too small with Dy to Tm, against 0.5% too large with Y, La or Lu. Sm's empty 4f level may really lie below the conduction band, and narrow the gap.", "Its gap is called direct or indirect in the zone of the magnetic cell, which is twice as large as the crystal's primitive cell and folds its bands.", "r²SCAN can choose the wrong magnetic order, or give one to a crystal that really has none."], "caution": "Some of these results are doubtful; see the notes after them.", "structure": {"cell": {"a": 9.769, "c": 6.184}, "sites": [["Sm", "6c", 0.1559, 0.3766, 0], ["Co", "2a", 0, 0, 0.1802], ["Ga", "2b", "1/3", "2/3", 0.5755], ["S", "2b", "1/3", "2/3", 0.2127], ["S", "6c", 0.0902, 0.5679, 0.7269], ["S", "6c", 0.0996, 0.2324, 0.4142]], "relaxed_in": "r²SCAN", "before_relaxation": {"source": "a calculated one from the Materials Project", "space_group": "P6_3", "cell": {"a": 9.762, "c": 6.144}, "sites": [["Sm", "6c", 0.1523, 0.3728, 0], ["Co", "2a", 0, 0, 0.1798], ["Ga", "2b", "1/3", "2/3", 0.5739], ["S", "2b", "1/3", "2/3", 0.2074], ["S", "6c", 0.0884, 0.5692, 0.7257], ["S", "6c", 0.0917, 0.2201, 0.4222]]}}, "values": {"formation_energy_eV_per_atom": -1.756, "energy_above_hull_meV_per_atom": 16, "band_gap_eV": 0.75, "gap_is_direct": true, "least_direct_gap_eV": 0.75, "density_g_per_cm3": 5.23, "volume_Å3_per_atom": 21.3, "magnetic_order_without_4f_moments": "antiferromagnetic", "kind_of_order_is_decided_in_this_method": false, "net_moment_without_4f_moments_μB_per_formula_unit": 0.0, "dimensions_of_bonding": 3, "is_polar": true, "nearest_neighbours_Å": {"Ga–S": 2.24, "Co–S": 2.45, "Sm–S": 2.8}, "neighbours": {"Sm": "7 S at 2.80 to 3.06 Å [2 more S at 3.83 to 3.89 Å]", "Co": "6 S (3 at 2.45 and 3 at 2.57 Å) [CoS₆ octahedron, angles 83 to 94°]", "Ga": "4 S (1 at 2.24 and 3 at 2.27 Å) [GaS₄ tetrahedron, angles 104 to 114°]", "S1": "1 Ga at 2.24 Å and 3 Sm at 2.80 Å", "S2": "1 Ga at 2.27 Å and 3 Sm (1 at 2.82, 1 at 2.88 and 1 at 3.06 Å)", "S3": "2 Co at 2.45 and 2.57 Å and 3 Sm (1 at 2.82, 1 at 2.84 and 1 at 2.88 Å)"}, "shortest_distances_of_other_pairs_Å": {"Co–Co": 3.09, "Sm–Co": 3.39, "Sm–Ga": 3.61}, "lowest_mixture_of_other_formulas": [{"formula": "Sm3GaS6", "space_group": "Cmc2_1", "share_of_atoms": 0.833, "formation_energy_eV_per_atom": -2.023, "structure_is_by_analogy": true}, {"formula": "CoS", "space_group": "F-43m", "share_of_atoms": 0.167, "formation_energy_eV_per_atom": -0.51, "structure_is_from": "our own calculations"}], "energy_above_that_mixture_meV_per_atom": 16}, "notes_on_the_results": {"notes": ["Its opposed spins lie so far apart that its lead over parallel ones probably comes from another filling of the orbitals, and not from their coupling, so the kind of order isn't decided.", "Through its 7 S, Sm shares a face with 1 Co, edges with 4 Sm, 1 Co and 1 Ga, and corners with 6 Sm, 1 Co and 2 Ga. Through its 6 S, Co shares faces with 3 Sm and 2 Co, edges with 3 Sm, and corners with 3 Sm. Through its 4 S, Ga shares edges with 3 Sm, and corners with 6 Sm.", "The formation energy is relative to rhombohedral Sm, ferromagnetic fcc Co (lower in r²SCAN than its usual form), α-Ga and orthorhombic S₈.", "In its magnetic order, a distortion shifts atoms by up to 0.02 Å, which is averaged out in the structure that is given.", "Without a U, the gap in r²SCAN of a compound with moments on an open d shell can be several times too narrow."]}, "run_times": {"relaxation_and_ground_state": ["The learned potential PET-OMat, first guess at the structure, which DFT may not use (24 atoms): 11 s on 4 vCPUs (AMD EPYC).", "Our DFT code, r²SCAN single point (24 atoms, 36 k-points, spin-polarised): 52 s on 4 vCPUs (AMD EPYC).", "Our DFT code, r²SCAN single point, 24 runs: from 14 s (24 atoms, 112 k-points, light settings) to 5.7 min (48 atoms, 64 k-points, spin-polarised, light settings) on 16 vCPUs (AMD EPYC), summing to 34 min.", "Our DFT code, r²SCAN relaxation, 6 runs (spin-polarised): from 40 s (24 atoms, 45 k-points, 6 steps) to 3.9 min (48 atoms, 24 k-points, 6 steps) on 16 vCPUs (AMD EPYC), summing to 11 min.", "Our DFT code, r²SCAN single point with band energies, 3 runs (48 atoms, 48 k-points, spin-polarised): from 2.3 min (bands at 10 k-points) to 5.7 min (bands at 76 k-points) on 16 vCPUs (AMD EPYC), summing to 10 min.", "Together these used 15 vCPU-hours."]}}